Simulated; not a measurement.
{"film": "amorphous Si₄O₅N₂", "gas": "NO", "method": "Plane-wave PAW DFT in VASP 6.6.1, at Γ, in fixed periodic cells with one neutral molecule or atom of the gas. The learned potential PET-MAD-S 1.6, with D3, proposed the sites and paths, and chose the optimiser's steps. It knows no spin, so it was shown N₂ in place of NO. The search can therefore miss places where NO takes an electron from the film or reacts with it. Any structure here was then relaxed on r²SCAN+rVV10's own forces, with a cutoff of 400 eV and VASP's standard PAW datasets for most non-metals. Those settings also gave the vibrations, and leave multiple bonds such as N₂'s about 1% too long. Energies are single points at those structures, with more accurate datasets and a cutoff of 600 eV, in r²SCAN+rVV10, rev-vdW-DF2, PBE0-D3(BJ) and r²SCAN. The last lacks long-range dispersion, and any of them may prefer another site or path than the first's. NO is held in its doublet, and DFT tried it both ways round at each proposed place. Energies have no zero-point or thermal term, unless they say so.", "cells": "The film is modelled by 6 periodic cells, with no surface, which were chosen from 32 for a low energy, a wide gap and few dangling bonds. First learned NEP potentials quenched them from the melt at a median of about 4 K/ps and a chosen density, with springs against gas molecules, and the learned PET-MAD-S 1.6 annealed those. r²SCAN, in an earlier build of our DFT code, then aged each by keeping whichever of over 100 local disturbances lowered it, and r²SCAN+rVV10 relaxed it to zero stress. This case tried 5 of them, with their atoms relaxed again in VASP.", "check_against_measurements": "This case has no verdict of its own. r²SCAN+rVV10's medians, with zero-point energy, were compared with measurements by marks that were set beforehand. Plain, melt-quenched amorphous SiO₂ passes, against silica glass. For He, Ne, H₂, O₂, Ar and N₂ the barriers to diffusion are off by 0.11 eV (14%) on average, and the permeabilities, at 200 to 1,000 °C, by a factor of 5. With Kr too, the permeabilities' activation energies are off by 0.16 eV (19%). Ar's barriers are too high, and O₂'s and N₂'s too low. SiO₂ of ordinary density that was built by bond switching is too open: its permeabilities are about 30 times too high, and their activation energies just miss their mark of 25%. A looser set of four barriers to diffusion, whose real films may differ from these cells, is off by 44%, and misses its mark of 35%. He's in amorphous ZrSiO₄ is within 1%, and water's is too low by under 10% in SiO₂ and by about a quarter in porous SiCOH, but H₂'s in hydrogenated carbon is six times too high. Against membranes that probably have pores or defects, with no mark, the activation energies of He and H₂ in SiC:H are six to eight times too high, and in the most methylated SiCOH, He's is about 20% too high and CO₂'s a third of the measured one. So a deposited film may pass a gas far more easily than these cells do.", "known_errors": "These are of the barrier to permeation in r²SCAN+rVV10, with percentages of the values' mean size. A case's cells scatter by 0.42 eV (37%) on average, as a standard deviation, so a median of five is itself rough. In cells of 22 films, nearly all of light elements, eight k-points or single points in a second code (our DFT code) each moved it by under 0.01 eV (under 1%) on average. Relaxing at the final settings moved it by 0.02 eV (1%), mostly through one cell that fell by a fifth. In the learned potential, eight copies of the cell with one molecule lowered it by 0.04 eV (3%) on average, and by up to 0.12 eV, in the 20 that converged. A harder search from another seed gave the same value, to 0.03 eV, in 24 of 28 cells, a lower one in two, a higher one in one, and no path in one. ", "film_alone": {"atoms_in_a_cell": {"N": 20, "O": 50, "Si": 40}, "density_g_per_cm3": 2.5, "median_gap_at_Γ_eV": {"r²SCAN+rVV10": 4.25, "rev-vdW-DF2": 3.69, "PBE0-D3(BJ)": 6.07, "r²SCAN": 4.33}}, "definitions": "A cell's path is the lowest that was found on which the gas can go on without end, in any one direction, through the periodic film. A window is a narrow place between two voids, and a top is a maximum of the energy along a path. The barrier to permeation is the highest top's energy minus the free gas's, and is negative where the whole path lies below that. The barrier to diffusion is that top's energy minus the cell's lowest site's, for a gas that has come to equilibrium among the sites. The gas has to stay whole, with no new covalent bond, though it may bind to a metal's ion, and H₂O, NH₃, HF and H₂ to any cation. Nothing here includes pinholes, cracks, grain boundaries, pores wider than a cell or transport after a reaction, any of which can carry far more in a real film. The potential searched the windows, dropping any hop in which the gas reacts, and it alone shows that a path joins up. DFT converged those of its tops that could be the highest, and their rivals, and then relaxed to both sides of the highest. A ring is a loop of the film's bonds at that top. The gas is followed in straight lines from the top to the minima on both sides, and may cross the smallest ring well before or after the top, which counts only if that ring is still whole. A larger ring is also named if one was found around the gas at the top. A top's lowest vibration is taken for the one along the path, and is left out. The gas's vibrations are harmonic, with the film held. One whose force constant is negative or under 0.05 eV/Å² is listed as soft, and is raised to that wherever it's used. The film's strain energy is that of its atoms as they stand, with the gas taken away, minus the relaxed film's. Two of the film's atoms count as bonded up to 0.33 Å beyond their covalent radii's sum, but not a metal to a metal, Si or Ge, nor two cations that only share an edge. A bond is listed as broken or made only if their distance also changes by more than 0.5 Å.", "cells_with_a_value": 5, "doubts": ["Some of these results are doubtful; see the notes after them."], "median_barrier_to_permeation_eV": {"r²SCAN+rVV10": 1.24, "rev-vdW-DF2": 1.31, "PBE0-D3(BJ)": 1.47, "r²SCAN": 1.54}, "methods_with_dispersion_agree_on_that": {"on_the_sign": true, "spread_eV": 0.23, "as_a_percent_of_r²SCAN+rVV10's": 19}, "median_barrier_to_diffusion_eV": {"r²SCAN+rVV10": 1.62, "rev-vdW-DF2": 1.62, "PBE0-D3(BJ)": 1.74, "r²SCAN": 1.66}, "r²SCAN+rVV10's_medians_with_the_gas's_zero-point_energy_eV": {"permeation": 1.3, "diffusion": 1.65}, "rough_permeability": {"about": "By transition-state theory at each cell's highest top alone: (kT/h) × (q_top/q_gas) × exp(−E/kT) × L²/(3V) ÷ RT. E is the barrier to permeation with no zero-point energy, L the path's repeat and V the cell's volume. q_top is the partition function of the gas's vibrations there, less the lowest, and q_gas the free ideal gas's in a unit volume, both from the bottoms of their wells. Every method takes r²SCAN+rVV10's vibrations. For a dilute gas, the flux through a film is this times the difference in pressure, divided by the thickness. It leaves out other paths and tops, tunnelling, the film's own motion and any change in the film on heating. It's therefore uncertain by a power of ten at best, and by many where the barrier is high, the film is cold or the cells differ.", "median_log10_of_mol_per_m_s_Pa": {"25 °C": {"r²SCAN+rVV10": -37.4, "rev-vdW-DF2": -38.7, "PBE0-D3(BJ)": -41.3, "r²SCAN": -42.5}, "200 °C": {"r²SCAN+rVV10": -29.3, "rev-vdW-DF2": -30.1, "PBE0-D3(BJ)": -31.8, "r²SCAN": -32.5}, "400 °C": {"r²SCAN+rVV10": -25.2, "rev-vdW-DF2": -25.7, "PBE0-D3(BJ)": -26.9, "r²SCAN": -27.4}, "900 °C": {"r²SCAN+rVV10": -20.9, "rev-vdW-DF2": -21.2, "PBE0-D3(BJ)": -21.8, "r²SCAN": -22.2}}, "r²SCAN+rVV10's_in_each_cell": {"25 °C": [-37.4, -44.5, -32.1, -51.6, -28.6], "200 °C": [-29.3, -33.9, -26.0, -38.5, -23.7], "400 °C": [-25.2, -28.4, -22.9, -31.8, -21.2], "900 °C": [-20.9, -22.8, -19.6, -24.9, -18.5]}}, "by_cell": {"cell 1": {"search": "The potential tried 71 windows and relaxed 17 hops among 29 sites, in 16,088 force calls. The path repeats after 19.6 Å. DFT was run at 1 of its 10 tops, and at 0 of rival paths.", "highest_top": {"energy_above_the_free_gas_eV": {"r²SCAN+rVV10": 1.24, "rev-vdW-DF2": 1.31, "PBE0-D3(BJ)": 1.47, "r²SCAN": 1.54}, "r²SCAN+rVV10": {"it_is": "a converged saddle", "zero-point_energy_above_the_free_gas's_eV": 0.06, "gas's_wavenumbers_per_cm": [190, 270, 300, 370, 1890], "gas's_bonds_Å": [1.174], "nearest_contacts_Å": "N···O 2.33, N···O 2.52, N···O 2.58, N···O 2.59, O···O 2.60, O···Si 2.81", "gas's_Bader_charge": -0.08, "gas's_share_of_its_free_spin": 0.96, "from_its_centre_to_the_untouched_film's_nearest_atom_Å": 1.97, "film's_largest_move_Å": "O 0.51", "film's_strain_energy_eV": 0.55, "film's_bonds_changed": "none", "gas's_atoms_from_its_centre_Å": "N 0.12 0.55 0.27; O -0.11 -0.48 -0.24", "film's_atoms_within_4_Å_of_that_centre": "O 1.67 -0.46 1.67; O 0.97 0.89 -2.07; O -1.00 -0.61 2.29; O -2.69 -0.40 0.07; Si -0.55 1.29 -2.38; Si 0.49 -1.29 2.40; O -1.27 2.17 -1.20; O 2.88 -0.45 -0.61; Si -2.36 -1.09 1.51; N -1.65 -0.05 -2.58; Si 2.53 0.79 -1.64; O 0.45 -2.73 1.69; Si 3.15 -0.46 1.00; Si -3.01 -0.16 -1.51; N -2.17 -2.78 1.24; N 3.08 2.23 -0.87; Si -0.70 -3.70 1.10"}}, "barrier_to_diffusion_eV": {"r²SCAN+rVV10": 1.62, "rev-vdW-DF2": 1.62, "PBE0-D3(BJ)": 1.74, "r²SCAN": 1.66}, "the_step_across_that_top_in_r²SCAN+rVV10": {"gas's_move_Å": 4.8, "film's_largest_move_Å": 0.2, "smallest_ring_found_that_the_gas_passes_through": "Si₆NO₅"}}, "cell 2": {"search": "The potential tried 73 windows and relaxed 44 hops among 29 sites, in 36,369 force calls. The path repeats after 10.8 Å. DFT was run at 1 of its 4 tops, and at 2 of rival paths. It found a dip beside the highest, and so searched on beyond that.", "highest_top": {"energy_above_the_free_gas_eV": {"r²SCAN+rVV10": 1.64, "rev-vdW-DF2": 1.71, "PBE0-D3(BJ)": 1.83, "r²SCAN": 1.95}, "r²SCAN+rVV10": {"it_is": "a converged saddle", "zero-point_energy_above_the_free_gas's_eV": 0.06, "gas's_wavenumbers_per_cm": [120, 180, 350, 390, 1880], "gas's_bonds_Å": [1.173], "nearest_contacts_Å": "N···O 2.39, O···O 2.42, N···O 2.44, O···O 2.50, N···N 2.50, N···O 2.55", "gas's_Bader_charge": -0.12, "gas's_share_of_its_free_spin": 0.94, "from_its_centre_to_the_untouched_film's_nearest_atom_Å": 2.13, "film's_largest_move_Å": "O 0.39", "film's_strain_energy_eV": 0.64, "film's_bonds_changed": "none", "gas's_atoms_from_its_centre_Å": "N 0.11 0.31 -0.54; O -0.09 -0.27 0.47", "film's_atoms_within_4_Å_of_that_centre": "O -0.80 2.10 0.85; O 2.43 0.05 -0.04; N 0.23 -1.82 -1.85; O -2.57 0.03 0.59; O 1.51 -2.02 0.93; Si -2.18 1.58 0.18; Si 0.95 -2.64 -0.50; O -1.93 1.56 -1.43; Si 2.40 -0.73 1.42; Si -2.00 0.50 -2.66; O -0.55 -0.60 3.36; N 2.03 0.21 2.83; N -0.50 0.47 -3.49; N -2.54 -1.14 -2.26; Si 0.41 -1.03 -3.45; Si -1.34 -2.36 -2.50; Si 3.46 1.26 -0.37; Si -0.37 3.03 2.10; Si 0.56 0.58 3.67; O -0.11 -3.77 -0.08; Si -3.40 -1.28 1.14; O -0.05 2.03 3.31"}}, "barrier_to_diffusion_eV": {"r²SCAN+rVV10": 1.92, "rev-vdW-DF2": 1.88, "PBE0-D3(BJ)": 2.0, "r²SCAN": 1.96}, "the_step_across_that_top_in_r²SCAN+rVV10": {"gas's_move_Å": 3.1, "film's_largest_move_Å": 0.6, "smallest_ring_found_that_the_gas_passes_through": "Si₇N₃O₄", "top_above_the_minima_on_its_two_sides,_at_the_relaxations'_settings_eV": [0.13, 1.4]}}, "cell 3": {"search": "The potential tried 71 windows and relaxed 13 hops among 30 sites, in 16,546 force calls. The path repeats after 15.9 Å. DFT was run at 1 of its 4 tops, and at 0 of rival paths. It found a dip beside the highest, and so searched on beyond that.", "highest_top": {"energy_above_the_free_gas_eV": {"r²SCAN+rVV10": 0.92, "rev-vdW-DF2": 1.05, "PBE0-D3(BJ)": 1.11, "r²SCAN": 1.22}, "r²SCAN+rVV10": {"it_is": "a converged saddle", "zero-point_energy_above_the_free_gas's_eV": 0.06, "gas's_wavenumbers_per_cm": [190, 240, 290, 310, 1910], "gas's_bonds_Å": [1.17], "nearest_contacts_Å": "N···N 2.38, O···O 2.51, O···O 2.55, O···N 2.61, O···N 2.72, N···Si 2.73", "gas's_Bader_charge": -0.13, "gas's_share_of_its_free_spin": 0.96, "from_its_centre_to_the_untouched_film's_nearest_atom_Å": 1.99, "film's_largest_move_Å": "O 0.61", "film's_strain_energy_eV": 0.41, "film's_bonds_changed": "none", "gas's_atoms_from_its_centre_Å": "N 0.29 -0.54 0.14; O -0.25 0.47 -0.12", "film's_atoms_within_4_Å_of_that_centre": "O 1.61 1.07 -1.69; N 2.21 0.17 1.35; O -1.78 0.13 1.89; Si 1.30 -0.33 -2.39; N -2.61 -0.46 -0.79; N -0.34 -0.83 -2.72; Si -2.61 -0.80 0.90; N 0.08 2.12 2.02; Si -1.78 -1.45 -2.00; Si 1.29 1.08 2.59; O 2.21 -1.42 -1.65; O -2.01 -2.27 1.18; Si -1.47 1.59 2.46; O 1.76 2.99 0.06; Si 2.56 -1.41 1.91; O -1.71 -2.90 -1.29; Si 2.42 2.37 -1.27; Si 0.58 3.44 1.08; N 0.62 0.06 3.64; O -2.85 2.32 -0.73; Si -3.46 0.94 -1.33"}}, "barrier_to_diffusion_eV": {"r²SCAN+rVV10": 1.3, "rev-vdW-DF2": 1.38, "PBE0-D3(BJ)": 1.41, "r²SCAN": 1.35}, "the_step_across_that_top_in_r²SCAN+rVV10": {"gas's_move_Å": 2.6, "film's_largest_move_Å": 0.6, "smallest_ring_found_that_the_gas_passes_through": "Si₇N₄O₃", "top_above_the_minima_on_its_two_sides,_at_the_relaxations'_settings_eV": [0.11, 0.93]}}, "cell 4": {"search": "The potential tried 72 windows and relaxed 30 hops among 24 sites, in 27,148 force calls. The path repeats after 11.4 Å. DFT was run at 2 of its 4 tops, and at 0 of rival paths.", "highest_top": {"energy_above_the_free_gas_eV": {"r²SCAN+rVV10": 2.05, "rev-vdW-DF2": 2.21, "PBE0-D3(BJ)": 2.17, "r²SCAN": 2.34}, "r²SCAN+rVV10": {"it_is": "a converged saddle", "zero-point_energy_above_the_free_gas's_eV": 0.07, "gas's_wavenumbers_per_cm": [200, 240, 370, 370, 1900], "gas's_bonds_Å": [1.172], "nearest_contacts_Å": "N···O 2.17, O···N 2.38, N···O 2.47, O···Si 2.59, N···O 2.66, N···O 2.70", "gas's_Bader_charge": -0.08, "gas's_share_of_its_free_spin": 0.94, "from_its_centre_to_the_untouched_film's_nearest_atom_Å": 1.81, "film's_largest_move_Å": "O 0.53", "film's_strain_energy_eV": 0.92, "film's_bonds_changed": "none", "gas's_atoms_from_its_centre_Å": "N -0.40 -0.12 -0.47; O 0.35 0.10 0.41", "film's_atoms_within_4_Å_of_that_centre": "O 1.14 -1.40 -1.30; O 0.14 2.26 -0.84; N -1.01 1.57 1.71; O -0.33 -2.59 0.51; Si 1.15 -2.46 -0.06; O -2.16 -0.83 1.46; Si -0.04 2.64 0.73; Si -1.90 -2.13 0.54; Si -1.46 0.17 2.55; O 2.27 -1.92 0.96; O -0.22 -0.65 3.23; Si 2.46 -0.84 -2.05; O -2.54 -1.93 -1.00; Si -0.14 2.75 -2.35; O 1.36 3.10 1.39; Si -2.36 2.53 1.28; O 2.03 0.29 -3.07; O 3.68 -0.19 -1.19; O -1.38 3.66 0.59"}}, "barrier_to_diffusion_eV": {"r²SCAN+rVV10": 2.38, "rev-vdW-DF2": 2.45, "PBE0-D3(BJ)": 2.38, "r²SCAN": 2.38}, "the_step_across_that_top_in_r²SCAN+rVV10": {"gas's_move_Å": 6.2, "film's_largest_move_Å": 0.2, "smallest_ring_found_that_the_gas_passes_through": "Si₇N₂O₅", "top_above_the_minima_on_its_two_sides,_at_the_relaxations'_settings_eV": [1.81, 2.13]}}, "cell 5": {"search": "The potential tried 72 windows and relaxed 26 hops among 27 sites, in 21,044 force calls. The path repeats after 11.4 Å. DFT was run at 2 of its 9 tops, and at 1 of rival paths.", "highest_top": {"energy_above_the_free_gas_eV": {"r²SCAN+rVV10": 0.72, "rev-vdW-DF2": 0.81, "PBE0-D3(BJ)": 0.83, "r²SCAN": 1.01}, "r²SCAN+rVV10": {"it_is": "a converged saddle", "zero-point_energy_above_the_free_gas's_eV": 0.05, "gas's_wavenumbers_per_cm": [110, 180, 230, 300, 1980], "gas's_bonds_Å": [1.162], "nearest_contacts_Å": "O···O 2.41, O···O 2.56, O···N 2.63, N···O 2.64, N···N 2.90, N···Si 2.91", "gas's_Bader_charge": -0.04, "gas's_share_of_its_free_spin": 0.95, "from_its_centre_to_the_untouched_film's_nearest_atom_Å": 1.97, "film's_largest_move_Å": "O 0.54", "film's_strain_energy_eV": 0.41, "film's_bonds_changed": "none", "gas's_atoms_from_its_centre_Å": "N -0.48 -0.33 0.22; O 0.42 0.29 -0.19", "film's_atoms_within_4_Å_of_that_centre": "O -1.06 0.10 -2.08; N 0.51 1.31 2.23; O 1.04 -1.31 2.14; O 2.74 -0.70 -0.63; Si -1.03 0.83 2.83; Si 1.59 0.09 2.76; Si -0.19 -0.89 -3.08; O 1.41 -0.93 -2.83; N -1.35 -0.88 2.93; Si 0.94 2.90 1.76; N 0.31 -3.50 -0.40; O -2.12 2.83 -0.26; Si -0.17 -2.15 2.83; Si -1.18 1.35 -3.12; O 2.09 2.90 0.55; N -2.42 1.71 2.28; Si 3.73 -0.06 0.46; N 3.12 0.33 2.06; Si 2.88 -1.03 -2.22; O -0.67 -2.42 -2.86; O -0.52 3.58 1.52; Si -2.08 3.13 1.34"}}, "barrier_to_diffusion_eV": {"r²SCAN+rVV10": 0.96, "rev-vdW-DF2": 0.96, "PBE0-D3(BJ)": 0.95, "r²SCAN": 0.96}, "the_step_across_that_top_in_r²SCAN+rVV10": {"gas's_move_Å": 3.6, "film's_largest_move_Å": 0.6, "smallest_ring_found_that_the_gas_passes_through": "Si₈N₃O₅", "top_above_the_minima_on_its_two_sides,_at_the_relaxations'_settings_eV": [0.89, 0.19]}}}, "notes_on_the_results": {"doubts": ["At cell 5's lowest site, the relaxation stopped at its limit, with forces of up to 0.03 eV/Å."]}, "run_times": ["r²SCAN+rVV10 relaxation and vibrations of the free gas, in VASP (2 atoms): 623 s on 16 vCPUs (Intel Xeon).", "single points in r²SCAN+rVV10, then rev-vdW-DF2, then r²SCAN, then PBE0-D3(BJ), in VASP, 16 runs (2 to 112 atoms): 379 to 2,930 s each on 16 vCPUs (AMD EPYC, Intel Xeon).", "r²SCAN+rVV10 relaxation of the film alone, in VASP, 10 runs (110 atoms): 214 to 403 s each on 16 vCPUs (AMD EPYC, Intel Xeon).", "the search for sites and paths with the learned potential PET-MAD-S 1.6, 5 runs (112 atoms): 2,065 to 6,529 s each on 16 vCPUs (AMD EPYC, Intel Xeon).", "r²SCAN+rVV10 relaxation of the gas at a site, in VASP, 30 runs (112 atoms): 440 to 2,681 s each on 16 vCPUs (AMD EPYC, Intel Xeon).", "r²SCAN+rVV10 search for the saddle at a top, in VASP, 22 runs (112 atoms): 735 to 3,739 s each on 16 vCPUs (AMD EPYC, Intel Xeon).", "r²SCAN+rVV10 relaxations from both sides of the highest top, in VASP, 6 runs (112 atoms): 1,926 to 5,450 s each on 16 vCPUs (AMD EPYC, Intel Xeon).", "single points in r²SCAN+rVV10, in VASP, 10 runs (110 atoms): 183 to 368 s each on 16 vCPUs (AMD EPYC, Intel Xeon).", "r²SCAN+rVV10 vibrations of the gas in the held film, in VASP, 10 runs (112 atoms): 1,394 to 3,369 s each on 16 vCPUs (AMD EPYC, Intel Xeon)."]}